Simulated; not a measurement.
{"formula": "SrCa4Pd5", "space_group": "P4/mmm", "property": "electric field gradients and quadrupole couplings", "method": {"name": "r²SCAN", "program": "our DFT code", "known_error": "In our tests on 74 crystals, 83 quadrupole couplings of various elements lay typically 10% from the measured ones, and within 25% four times in five, though small ones can be far off."}, "notes": ["The gradients are for atoms at rest. Vzz is the tensor's principal value of largest size. A coupling is the size of eQVzz/h, for the isotope's tabulated quadrupole moment Q (Stone, IAEA, INDC(NDS)-0833, 2021). A site's number counts its element's sites in the structure's order."], "caution": "Some of these results are doubtful; see the notes after them.", "structure": {"cell": {"a": 3.55, "c": 17.645}, "sites": [["Sr", "1a", 0, 0, 0], ["Ca", "2g", 0, 0, 0.2062], ["Ca", "2g", 0, 0, 0.402], ["Pd", "1d", 0.5, 0.5, 0.5], ["Pd", "2h", 0.5, 0.5, 0.1144], ["Pd", "2h", 0.5, 0.5, 0.3045]], "relaxed_in": "r²SCAN", "starting_structure": "a calculated one from the Alexandria database"}, "values": {"sites": {"Sr": {"Vzz_1e21_V_per_m2": -3.14, "asymmetry": 0.0, "isotope": "87Sr", "quadrupole_coupling_size_MHz": 23.1, "highest_NQR_line_MHz": 3.85}, "Ca1": {"Vzz_1e21_V_per_m2": 0.48, "asymmetry": 0.0, "Vzz_axis": "along c", "isotope": "43Ca", "quadrupole_coupling_size_MHz": 0.476, "highest_NQR_line_MHz": 0.102}, "Ca2": {"Vzz_1e21_V_per_m2": 0.45, "asymmetry": 0.0, "Vzz_axis": "along c", "isotope": "43Ca", "quadrupole_coupling_size_MHz": 0.441, "highest_NQR_line_MHz": 0.095}, "Pd1": {"Vzz_1e21_V_per_m2": -1.59, "asymmetry": 0.0, "isotope": "105Pd", "quadrupole_coupling_size_MHz": 25.4, "highest_NQR_line_MHz": 7.62}, "Pd2": {"Vzz_1e21_V_per_m2": null}, "Pd3": {"Vzz_1e21_V_per_m2": -1.36, "asymmetry": 0.0, "isotope": "105Pd", "quadrupole_coupling_size_MHz": 21.7, "highest_NQR_line_MHz": 6.5}}}, "ground_state": {"method": "r²SCAN", "program": "our DFT code", "energy_above_hull_meV_per_atom": 29, "magnetic_order": "none"}, "notes_on_the_results": {"notes": ["In 10²¹ V/m², Vzz comes out as +0.1 (asymmetry 0.00) at Pd2. That isn't given as a value, since it changes much with the k-points.", "The gradient at Pd1 and Pd3 is what is left of large parts that cancel. In our repeats of gradients over 0.3 × 10²¹ V/m² that passed our other checks, our DFT code's and VASP's sizes differed by over a quarter at 3 of 36 sites of Pd and 12 of 55 of Pt.", "At Sr, Pd1 and Pd3, a coarser mesh of k-points may change the gradient by up to a quarter, or by 0.04 × 10²¹ V/m² where it is small."]}, "run_times": {"this_property": ["Our DFT code, r²SCAN single point with electric field gradients, 2 runs (10 atoms): 10 s (900 k-points) and 16 s (1,734 k-points) on 16 vCPUs (AMD EPYC)."]}}